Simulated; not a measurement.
{"formula": "V2C", "space_group": "Pbcn", "property": "sound speeds, the Debye temperature, and rough estimates of the thermal conductivity", "method": {"name": "Christoffel's equation for sound, starting from the crystal as relaxed in r²SCAN", "program": "dft", "run_in": "r²SCAN", "by_quantity": ["Debye temperature, longitudinal speed of sound, transverse speed of sound: r²SCAN, from the elastic constants"], "in_general": "The elastic constants, from strained cells in the ground state's own method, give the speeds and the Debye temperature. Cahill's model gives the conductivity of a glass, and Slack's formula a rough one for the crystal, with no scattering calculated and the anharmonicity guessed from Poisson's ratio. In our test on 51 measured crystals, with r²SCAN's elastic constants, Slack's was typically off by a factor of 2.6, either way. The ground state's own program gives the stresses. Our own scripts fit the elastic constants to them, and apply the published formulas."}, "values": {"longitudinal_sound_speed_of_a_polycrystal_in_km/s": 8.54, "shear_sound_speed_of_a_polycrystal_in_km/s": 4.62, "Debye_mean_of_the_sound_speeds_in_km/s": 5.15, "highest_sound_speed_in_any_direction_in_km/s": 8.76, "lowest_sound_speed_in_any_direction_in_km/s": 4.13, "acoustic_impedance_of_a_polycrystal_in_MRayl": 49.9, "Debye_temperature_from_the_elastic_constants_in_K": 694, "least_lattice_thermal_conductivity_at_300_K_by_Cahill's_model_in_W/(m_K)": 1.47, "lattice_thermal_conductivity_at_300_K_by_Slack's_formula_in_W/(m_K)": null}, "structure": {"cell": {"a": 4.511, "b": 5.738, "c": 5.002}, "sites": [["V", "8d", 0.2427, 0.1169, 0.0758], ["C", "4c", 0, 0.3746, 0.25]], "relaxed_in": "r²SCAN", "starting_structure": "a measured one from the Crystallography Open Database"}, "notes_on_the_results": {"notes": ["Sound, from the elastic constants by the DFT code's r²SCAN: in a polycrystal 8.54 km/s lengthwise and 4.62 in shear, from a bulk modulus of 260 GPa, a shear modulus of 125 GPa and a density of 5.84 g/cm³. Its acoustic impedance is 49.9 MRayl.", "The three waves' speeds in km/s are 8.66, 4.88 and 4.69 along a; 8.20, 4.88 and 4.58 along b; 8.64, 4.69 and 4.58 along c. Over all directions they range from 4.13 to 8.76.", "Debye temperature: 694 K, from a mean speed of 5.15 km/s, which is over the single crystal's directions and weights the slowest waves most.", "Cahill's model gives 1.47 W/(m K) at 300 K for the conductivity that its lattice would have as a glass, which is roughly the least that it could have.", "In r²SCAN it is a metal, whose electrons carry and scatter heat, so Slack's estimate is left out."]}, "run_times": {"this_calculation": ["r²SCAN relaxation in a fixed cell for the elastic constants, 6 runs (12 atoms, 2,520 k-points, 5 steps): 98 s to 3.8 min each on 16 vCPUs, summing to 15 min."]}}